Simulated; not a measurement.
{"formula": "PrB6", "space_group": "Pm-3m", "property": "relaxed structure and ground state", "method": {"name": "BEEF-vdW", "program": "VASP 6.6.1", "in_general": "The crystal is relaxed with density functional theory in VASP, a plane-wave PAW code, using BEEF-vdW, a nonlocal van der Waals functional that was trained on molecules, solids and surfaces, with spin. DFT starts from a learned potential's guess (PET-MAD or PET-OMat) where that lies near the starting structure, and from the starting structure too where the guess goes far. A few collinear magnetic orders are tried wherever a moment survives, and the relaxation keeps the starting symmetry unless such an order lowers it. All this is at 0 K, for perfectly ordered crystals, without zero-point energy, spin–orbit coupling or a Hubbard U. VASP gives the energies, forces and stresses, and our own optimiser moves the atoms and the cell, with the stress corrected for the finite cutoff.", "caveats": ["Holding 4f in the core can leave false steps in formation energy against La and Lu, which keep it in the valence. We haven't measured them in BEEF-vdW. A frozen 4f shell overstates the lanthanides' contraction. In our r²SCAN tests against measured cells, insulators' volumes were typically 2% too large with Pr or Nd and 1 to 2% too small with Dy to Tm, against 0.5% too large with Y, La or Lu.", "Our PAW files hold the 4f electrons of Pr in the core, as those of a trivalent ion, so its 4f moments and levels are left out unless a method treats that shell by name."]}, "notes": ["Pr is calculated as trivalent, with its 4f electrons held in the core, so their moment and levels are left out.", "Holding 4f in the core can leave false steps in formation energy against La and Lu, which keep it in the valence. We haven't measured them in BEEF-vdW. A frozen 4f shell overstates the lanthanides' contraction. In our r²SCAN tests against measured cells, insulators' volumes were typically 2% too large with Pr or Nd and 1 to 2% too small with Dy to Tm, against 0.5% too large with Y, La or Lu."], "values": {"volume_Å3_per_atom": 10.17, "density_g_per_cm3": 4.8, "formation_energy_eV_per_atom": -0.482, "band_gap_eV": 0.0, "magnetic_order_without_4f_moments": "none"}, "structure": {"cell": {"a": 4.145}, "sites": [["Pr", "1a", 0, 0, 0], ["B", "6f", 0.1996, 0.5, 0.5]], "relaxed_in": "BEEF-vdW", "starting_structure": "a measured one from the Crystallography Open Database", "before_relaxation": {"space_group": "Pm-3m", "cell": {"a": 4.121}, "sites": [["Pr", "1a", 0, 0, 0], ["B", "6f", 0.207, 0.5, 0.5]]}}, "measured": ["Measured at an unlisted temperature: a = 4.121 Å (Wyckoff, The Structure of Crystals, supplement to the second edition, 1935; COD 5910067). Cells that old were often given in kX units, and so may be 0.2% too short. The relaxed volume is 1.8% larger. In the measured cell, the relaxed fractional coordinates put every atom within 0.03 Å of its measured place."], "notes_on_the_results": {"notes": ["Relaxed PrB₆: space group Pm-3m, 7 atoms in the primitive cell, 10.17 Å³ per atom, 4.80 g/cm³", "Neighbours: Pr has 24 B at 3.05 Å. B has 5 B (1 at 1.65 and 4 at 1.76 Å) and 4 Pr at 3.05 Å.", "Formation energy: −0.482 eV per atom, from double hcp Pr (space group P6_3/mmc) and α-rhombohedral B (space group R-3m).", "Magnetism: no moments survive from a start with parallel spins. Pr's 4f moment is left out, since its 4f electrons are held in the core.", "Band gap (BEEF-vdW): none, so it is a metal. The density of states at the Fermi level, averaged over about 0.1 eV, is 0.11 per eV per atom."]}, "run_times": {"this_calculation": ["VASP, BEEF-vdW single point, 2 runs (7 atoms): 14 s (54 k-points, spin-polarised, light settings) and 16 s (686 k-points) on 16 vCPUs.", "The learned potential PET-OMat, finite-difference Hessian to precondition DFT's relaxation (7 atoms): 13 s on 4 vCPUs (AMD EPYC).", "VASP, BEEF-vdW relaxation (7 atoms, 256 k-points, 3 steps): 2.2 min on 16 vCPUs (AMD EPYC).", "VASP, BEEF-vdW single point with band energies (7 atoms, 686 k-points, bands at 78 k-points): 65 s on 16 vCPUs (AMD EPYC).", "Together these used 62 vCPU-minutes."]}}